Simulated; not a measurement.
{"formula": "CaPtF6", "space_group": "P-31c", "property": "phonon spectrum", "method": {"name": "harmonic phonons by finite displacements in r²SCAN", "program": "The DFT code for the forces and phonopy 4.13 for the interpolation, with our own scripts for the force constants and sums", "known_error": "In our tests of r²SCAN on insulators without moments, the highest optical frequency at Γ, without any longitudinal shift, was typically 1.3% from the measured one (91 crystals) and the entropy at 298 K 1.2% (62), with nine in ten within about 6 and 4%, but one soft polar mode was 30% too low."}, "notes": ["The force constants are from frozen waves at 4 distinct wavevectors, on a superlattice that is at least 10 Å across.", "The LO–TO splitting is from Born charges and ε∞ found by perturbation theory with r²SCAN.", "The optical frequencies at Γ are without the shift of the longitudinal modes.", "The sums over the modes are given whether or not the crystal survives to each temperature, and leave out anharmonicity and thermal expansion.", "An instability between the calculated wavevectors could be missed, as could a weak one to a uniform strain.", "The Debye temperature is that of a Debye spectrum with the same mean frequency, and can lie far from the usual one, which rests on the sound waves.", "The dispersion's lines are in the reciprocal axes of the conventional cell, and run from Γ up to the wave that doubles the primitive cell. A point with * is interpolated, which is least sure for the lowest branches, and can make a real mode imaginary. At ζ = 0 the longitudinal modes have their shift for that direction.", "The values leave out spin–orbit coupling.", "The remaining notes are on the crystal's structure and ground state.", "In our tests on compounds of Rh, Ir, Pd, Pt or Au with oxygen or a halogen, the gap in r²SCAN was typically 30 to 50% narrower than HSE06's, which may itself be too wide.", "With spin–orbit coupling a gap in r²SCAN is usually too narrow, so it needn't be nearer the real one than the gap without."], "structure": {"cell": {"a": 5.175, "c": 9.996}, "sites": [["Ca", "2c", "1/3", "2/3", 0.25], ["Pt", "2b", 0, 0, 0], ["F", "12i", -0.0024, 0.3013, 0.1148]], "relaxed_in": "r²SCAN", "starting_structure": "a calculated one from the Alexandria database"}, "values": {"has_imaginary_modes": false, "highest_frequency_cm-1": 648, "optical_frequencies_at_gamma_cm-1": [73, 73, 77, 77, 100, 100, 102, 102, 169, 169, 175, 180, 187, 187, 192, 222, 222, 225, 225, 233, 236, 236, 252, 270, 271, 271, 287, 293, 293, 312, 315, 315, 330, 558, 558, 564, 564, 568, 592, 592, 593, 593, 619, 625, 641], "highest_longitudinal_frequency_at_gamma_cm-1": 648, "frequencies_at_zone_boundary_cm-1": {"M": [34, 50, 57, 61, 76, 79, 82, 83, 89, 98, 102, 128, 151, 162, 178, 184, 193, 210, 216, 223, 225, 233, 238, 245, 250, 256, 272, 273, 278, 278, 283, 303, 309, 320, 324, 325, 563, 566, 568, 574, 578, 592, 593, 594, 608, 617, 621, 621], "A": [39, 39, 39, 39, 54, 54, 98, 98, 98, 98, 143, 143, 175, 175, 175, 175, 196, 196, 224, 224, 224, 224, 252, 252, 252, 252, 260, 260, 266, 266, 307, 307, 307, 307, 340, 340, 561, 561, 561, 561, 593, 593, 593, 593, 622, 622, 645, 645], "L": [45, 45, 59, 59, 64, 64, 89, 89, 96, 96, 114, 114, 165, 165, 178, 178, 187, 187, 229, 229, 236, 236, 246, 246, 252, 252, 258, 258, 272, 272, 303, 303, 312, 312, 327, 327, 567, 567, 572, 572, 585, 585, 593, 593, 612, 612, 619, 619]}, "dispersion_cm-1": {"(ζ, 0, 0)": {"ζ = 0": [0, 0, 0, 73, 73, 77, 77, 100, 100, 102, 102, 169, 169, 175, 180, 187, 192, 211, 222, 223, 225, 225, 233, 236, 236, 251, 270, 271, 271, 287, 293, 294, 312, 315, 330, 337, 558, 561, 564, 567, 592, 592, 593, 593, 619, 625, 633, 641], "ζ = 1/4*": [25, 40, 47, 60, 63, 71, 84, 94, 99, 105, 117, 132, 161, 169, 172, 180, 193, 210, 220, 223, 227, 234, 243, 245, 252, 258, 262, 264, 275, 276, 290, 302, 310, 313, 329, 330, 563, 565, 565, 568, 581, 593, 593, 593, 620, 621, 628, 629], "ζ = 1/2": [34, 50, 57, 61, 76, 79, 82, 83, 89, 98, 102, 128, 151, 162, 178, 184, 193, 210, 216, 223, 225, 233, 238, 245, 250, 256, 272, 273, 278, 278, 283, 303, 309, 320, 324, 325, 563, 566, 568, 574, 578, 592, 593, 594, 608, 617, 621, 621]}, "(ζ, ζ, 0)": {"ζ = 0": [0, 0, 0, 73, 73, 77, 77, 100, 100, 102, 102, 169, 169, 175, 180, 187, 192, 211, 222, 223, 225, 225, 233, 236, 236, 251, 270, 271, 271, 287, 293, 294, 312, 315, 330, 337, 558, 561, 564, 567, 592, 592, 593, 593, 619, 625, 633, 641], "ζ = 1/3*": [50, 50, 52, 64, 66, 66, 86, 86, 92, 99, 99, 124, 162, 162, 167, 191, 191, 200, 207, 235, 235, 246, 246, 248, 248, 250, 257, 272, 272, 279, 290, 302, 312, 312, 328, 328, 564, 571, 571, 572, 580, 580, 594, 594, 612, 612, 618, 620], "ζ = 1/2": [34, 50, 57, 61, 76, 79, 82, 83, 89, 98, 102, 128, 151, 162, 178, 184, 193, 210, 216, 223, 225, 233, 238, 245, 250, 256, 272, 273, 278, 278, 283, 303, 309, 320, 324, 325, 563, 566, 568, 574, 578, 592, 593, 594, 608, 617, 621, 621]}, "(0, 0, ζ)": {"ζ = 0": [0, 0, 0, 73, 73, 77, 77, 100, 100, 102, 102, 169, 169, 175, 180, 187, 187, 215, 222, 222, 225, 225, 233, 236, 236, 254, 270, 271, 271, 287, 293, 293, 315, 315, 330, 347, 558, 558, 564, 564, 592, 592, 593, 593, 619, 625, 641, 648], "ζ = 1/4*": [19, 19, 28, 58, 58, 78, 89, 89, 101, 101, 121, 164, 170, 170, 183, 183, 184, 208, 221, 221, 227, 227, 240, 240, 243, 258, 264, 264, 268, 280, 299, 299, 313, 313, 334, 345, 559, 559, 563, 563, 592, 592, 593, 593, 620, 624, 642, 647], "ζ = 1/2": [39, 39, 39, 39, 54, 54, 98, 98, 98, 98, 143, 143, 175, 175, 175, 175, 196, 196, 224, 224, 224, 224, 252, 252, 252, 252, 260, 260, 266, 266, 307, 307, 307, 307, 340, 340, 561, 561, 561, 561, 593, 593, 593, 593, 622, 622, 645, 645]}}, "density_of_states": {"bin_width_cm-1": 40, "percent_of_modes": [2, 10, 11, 2, 11, 10, 15, 9, 4, 0, 0, 0, 0, 0, 17, 8, 0]}, "mean_frequency_cm-1": 291, "mean_frequency_by_element_cm-1": {"Ca": 221, "Pt": 193, "F": 319}, "debye_temperature_of_the_mean_frequency_K": 559, "widest_gap_cm-1": 211, "branch_groups": [{"branches": 36, "range_cm-1": [0, 347], "kinetic_energy_percent": {"F": 70, "Ca": 16, "Pt": 14}}, {"branches": 8, "range_cm-1": [558, 596], "kinetic_energy_percent": {"F": 89, "Pt": 11}}, {"branches": 4, "range_cm-1": [607, 648], "kinetic_energy_percent": {"F": 94}}], "zero_point_energy_meV_per_atom": 54.2, "vibrational_free_energy_meV_per_atom": {"50 K": 54, "100 K": 51, "200 K": 37, "298 K": 15, "600 K": -92, "1000 K": -290}, "vibrational_entropy_J_per_K_mol_atoms": {"50 K": 3.1, "100 K": 8.3, "200 K": 18.0, "298 K": 25.6, "600 K": 41.2, "1000 K": 53.5}, "isochoric_heat_capacity_J_per_K_mol_atoms": {"50 K": 4.9, "100 K": 10.6, "200 K": 17.3, "298 K": 20.5, "600 K": 23.6, "1000 K": 24.4}, "isochoric_specific_heat_at_298_K_J_per_g_K": 0.47, "mean_on_site_force_constant_N_per_m": {"Ca": 136, "Pt": 870, "F": 156}, "rms_displacement_along_one_axis_at_298_K_Å": {"Ca": 0.118, "Pt": 0.101, "F": 0.146}, "rms_displacement_along_one_axis_at_0_K_Å": {"Ca": 0.052, "Pt": 0.033, "F": 0.069}, "rms_displacement_by_axis_at_298_K_Å": {"Ca": {"c": 0.106, "perpendicular to c": 0.123}, "Pt": {"c": 0.09, "perpendicular to c": 0.106}, "F": {"c": 0.145, "perpendicular to c": 0.147}}}, "ground_state": {"method": "r²SCAN", "program": "dft", "energy_above_hull_meV_per_atom": 0, "magnetic_order": "none"}, "notes_on_the_results": {"notes": ["The zone's boundary is listed only where a wave doubles the cell. The softest mode there has 57% of its kinetic energy on Pt, 31% on F and 11% on Ca, and moves the atoms mostly perpendicular to c."]}, "run_times": {"this_property": ["r²SCAN single point (16 atoms, 96 k-points): 12 s on 4 vCPUs (AMD EPYC).", "r²SCAN single point, 42 runs: from 9 s (16 atoms, 96 k-points) to 59 s (32 atoms, 48 k-points) on 16 vCPUs, summing to 13 min.", "r²SCAN DFPT permittivity and Born charges with their ground state (16 atoms, 48 k-points, further k-points of its own for the field's response): 17 s on 16 vCPUs (AMD EPYC).", "phonopy, phonon spectrum and thermal properties from given force constants (16 atoms): 4 s on 4 vCPUs (AMD EPYC).", "phonopy, phonon density of states from given force constants (16 atoms): 3 s on 4 vCPUs (AMD EPYC).", "phonopy, phonon dispersion from given force constants (16 atoms): 2 s on 4 vCPUs (AMD EPYC).", "Together these used 3.6 vCPU-hours."]}}